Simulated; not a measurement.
{"formula": "TlIBr2", "space_group": "R-3m", "property": "effective masses", "method": {"name": "r²SCAN+rVV10 without spin–orbit coupling or phonons, as the bare bands' conductivity masses, averaged over each edge's carriers at 300 K", "program": "The DFT code and BoltzTraP2 26.3.1", "known_error": "Without spin–orbit coupling, masses in compounds of Tl, Pb, Bi, Po or At can be far off, and in our tests on two lead chalcogenides were about four times the measured ones or more."}, "notes": ["A carrier's mass is the harmonic mean over directions.", "The distance to the next band is the least at one k-point, among the states within 0.1 eV of the edge.", "Spin–orbit coupling on its heavy atoms can change the masses markedly.", "Spin–orbit coupling splits a degenerate valence top, and can make the holes' density-of-states mass lighter.", "Coordinates of k are in the reciprocal axes of the conventional cell.", "The remaining notes are on the crystal's structure and ground state.", "The gap of a halide in r²SCAN+rVV10 is typically 25 to 35% too narrow, by our tests.", "With spin–orbit coupling a gap in r²SCAN+rVV10 is usually too narrow, so it needn't be nearer the real one than the gap without."], "caution": "Some of these results are doubtful; see the notes after them.", "structure": {"cell": {"a": 4.795, "c": 26.744}, "sites": [["Tl", "3a", 0, 0, 0], ["I", "3b", 0, 0, 0.5], ["Br", "6c", 0, 0, 0.3984]], "relaxed_in": "r²SCAN+rVV10", "starting_structure": "a calculated one from the Alexandria database"}, "values": {"electron_mass_mₑ": 0.58, "electron_masses_by_direction_mₑ": {"in the ab plane": 1.3, "along c": 0.28}, "electron_density_of_states_mass_mₑ": 1.6, "effective_density_of_conduction_states_at_300_K_per_cm3": 4.9e+19, "conduction_bottom_at": "zone-boundary point k = (0, 0.5, 1)", "distance_to_the_next_conduction_band_eV": 2.98, "hole_mass_mₑ": 2.6, "hole_masses_by_direction_mₑ": {"in the ab plane": 4.0, "along c": 1.5}, "hole_density_of_states_mass_mₑ": 14, "effective_density_of_valence_states_at_300_K_per_cm3": 1.3e+21, "valence_top_at": "zone-boundary point k = (0, 0, 1.5)", "distance_to_the_next_valence_band_eV": 0.0}, "ground_state": {"method": "r²SCAN+rVV10", "program": "dft", "energy_above_hull_meV_per_atom": 111, "magnetic_order": "none"}, "notes_on_the_results": {"notes": ["Two bands meet at the valence top, to within 5 meV.", "HSE06 puts the valence top near k = (0.2, 0.2, 0), so the holes' masses may differ from these."]}, "run_times": {"this_property": ["r²SCAN+rVV10 single point with band energies, 3 runs (4 atoms, 50 k-points): from 5 s (bands at 42 k-points) to 5 s (bands at 1 k-point) on 4 vCPUs, summing to 15 s.", "r²SCAN+rVV10 single point with band energies, 4 runs (4 atoms, 50 k-points): from 6 s to 10 s (both of those: bands at 320 k-points) on 16 vCPUs, summing to 31 s.", "BoltzTraP2, band interpolation and Boltzmann transport (4 atoms, 3 bands, 618 irreducible k-points): 23 s on 4 vCPUs (Intel Xeon).", "Together these used 11 vCPU-minutes."]}}